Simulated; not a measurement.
{"formula": "Ba2MgSi2O7", "space_group": "P-42_1m", "property": "spin–orbit splittings at the band edges", "method": {"name": "r²SCAN with spin–orbit coupling", "program": "dft", "known_error": "In our tests on 11 semiconductors with no atom heavier than tellurium, r²SCAN's split-off energies were typically 5% under the measured ones (in Carrier and Wei, arXiv:cond-mat/0403409), while its gaps are usually too narrow, and its spin splittings have had only one test against measurement (Sakano et al., arXiv:1205.3005)."}, "notes": ["The bands, and so the gap, were made self-consistent with spin–orbit coupling, with no atom moved.", "Coordinates of k are in the reciprocal axes of the conventional cell.", "The remaining notes are on the crystal's structure and ground state.", "The gap in r²SCAN is typically 20 to 30% too narrow, by our tests."], "values": {"r²SCAN_gap_without_the_coupling_eV": 5.2, "r²SCAN_gap_with_the_coupling_eV": 5.2, "valence_top_at": "near k = (0.2, 0.2, 0.5)", "conduction_bottom_at": "Γ", "valence_spin_splitting_meV": 14, "conduction_spin_splitting_meV": 0, "conduction_spin_splitting_coefficient_α_eV_Å": "under 0.05"}, "measured": ["Measured on Ba2MgSi2O7 (phase not stated): band gap 7.44 eV (approximate, host of Eu-doped phosphor, photoluminescence excitation)."], "structure": {"cell": {"a": 8.213, "c": 5.424}, "sites": [["Ba", "4e", 0.1647, 0.6647, 0.4899], ["Mg", "2a", 0, 0, 0], ["Si", "4e", 0.3629, 0.8629, 0.0448], ["O", "2c", 0, 0.5, 0.8617], ["O", "4e", 0.3593, 0.8593, 0.7487], ["O", "8f", 0.0778, 0.1944, 0.8226]], "relaxed_in": "r²SCAN", "starting_structure": "a calculated one from the Materials Project"}, "ground_state": {"method": "r²SCAN", "program": "dft", "energy_above_hull_meV_per_atom": 0, "magnetic_order": "none"}, "notes_on_the_results": {"notes": ["Without the coupling, neither edge is a threefold level that lies clear of the other bands, so no split-off energy is given.", "Spins at the valence edge: the band's two branches lie 14 meV apart. The edge is a valley away from the k-points at which time reversal makes them meet, so it has no Rashba coefficient. Of such points the band comes nearest to the edge at R, 6.1 meV lower, near which its branches part by 2αk, with α of 0.10 eV Å along [1 0 0] and next to nothing across it.", "Spins at the conduction edge: the band's two branches lie within 1 meV of each other. Near Γ they have no splitting that is linear in k, or one with a coefficient under 0.05 eV Å."]}, "run_times": {"this_property": ["r²SCAN+SOC single point with band energies (24 atoms, 24 k-points, with a search for the band edges): 13 min on 16 vCPUs (Intel Xeon)."]}}